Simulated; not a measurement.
{"formula": "Fr2AgAmCl6", "space_group": "Fm-3m", "property": "Bader charges", "method": {"name": "r²SCAN+rVV10, with Bader's analysis of the density", "program": "our DFT code", "known_error": "In our tests on over 100 crystals, our DFT code's and VASP's mean charges of an element differed by 0.01 e in the median, and by about 0.3 e at most, in perchlorates, where our DFT code's match a calculation with all the electrons."}, "notes": ["A Bader charge is not an oxidation state: in a salt it's usually smaller, and in an alloy it also counts how the atoms share the space.", "Our own script averages the atoms' charges, and gives any maximum of the density on a bond between two like atoms of a non-metal or metalloid to those atoms.", "The values leave out spin–orbit coupling.", "The remaining notes are on the crystal's structure and ground state.", "Nearly all the compounds of Am and Fr from which the hull is built are copies of like elements' compounds, so a missing competing phase is likelier than usual.", "A partly filled 5f shell has several states in r²SCAN, and a calculation can end in one that is up to 0.1 eV per atom above the lowest, with another gap and another ranking of the magnetic orders. In our tests against measurement, r²SCAN bound trivalent americium too weakly, by about 0.8 eV for each Am atom, and tetravalent by 0.4. So it can make americium divalent where it really isn't.", "The ground state's moments on americium are the spins alone, without the orbital moments that spin–orbit coupling brings. In trivalent americium, the usual kind, the orbital moment cancels the spin, so americium may really have no moment.", "r²SCAN puts the filled 5f levels of americium too high and the empty ones too low, so the real gap may be much wider than r²SCAN's, as it was by 1.5 to 2 eV in our tests of three dioxides.", "r²SCAN+rVV10 can choose the wrong magnetic order, or give one to a crystal that really has none."], "caution": "The crystal's structure or ground state is in some doubt; see the notes after the results.", "structure": {"cell": {"a": 10.781}, "sites": [["Fr", "8c", 0.25, 0.25, 0.25], ["Ag", "4a", 0, 0, 0], ["Am", "4b", 0.5, 0.5, 0.5], ["Cl", "24e", 0.2501, 0, 0]], "relaxed_in": "r²SCAN+rVV10", "starting_structure": "a guess, made by putting other elements into another crystal's structure, with its cell estimated from like compounds, by learned potentials and a fit to DFT's volumes"}, "values": {"mean_charges_e": {"Fr": 0.89, "Ag": 0.66, "Am": 1.96, "Cl": -0.73}, "mean_basin_volumes_Å3": {"Fr": 42.7, "Ag": 18.5, "Am": 19.3, "Cl": 31.7}}, "ground_state": {"method": "r²SCAN+rVV10", "program": "our DFT code", "energy_above_hull_meV_per_atom": 0, "magnetic_order": "antiferromagnetic", "kind_of_order_is_decided_in_this_method": false}, "notes_on_the_results": {"notes": ["The remaining notes are on the crystal's structure and ground state.", "The magnetic order is undecided, since the lowest states are too close to rank with confidence.", "In its magnetic order, a distortion strains the crystal by up to 0.7% and shifts atoms by up to 0.03 Å, which is averaged out in the structure that is given.", "The ground state's band edges weren't searched for again with spin–orbit coupling, so its gap with that may be too wide."]}, "run_times": {"this_property": ["Our DFT code, r²SCAN+rVV10 single point with Bader charges (40 atoms, 36 k-points, spin-polarised): 2.4 min on 16 vCPUs (AMD EPYC)."]}}